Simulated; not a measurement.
{"formula": "La5As2O10Br", "space_group": "C2/m", "property": "spin–orbit splittings at the band edges", "method": {"name": "r²SCAN with spin–orbit coupling", "program": "dft", "known_error": "In our tests on 11 semiconductors with no atom heavier than tellurium, r²SCAN's split-off energies were typically 5% under the measured ones (in Carrier and Wei, arXiv:cond-mat/0403409), while its gaps are usually too narrow, and its spin splittings have had only one test against measurement (Sakano et al., arXiv:1205.3005)."}, "notes": ["The bands, and so the gap, were made self-consistent with spin–orbit coupling, with no atom moved.", "The crystal has an inversion, which with time reversal keeps every level twofold, so no band's spins are split.", "Coordinates of k are in the reciprocal axes of the conventional cell.", "The remaining notes are on the crystal's structure and ground state.", "The gap in r²SCAN is typically 20 to 30% too narrow, by our tests."], "structure": {"cell": {"a": 12.78, "b": 5.786, "c": 9.343, "beta": 117.5}, "sites": [["La", "2a", 0, 0, 0], ["La", "4i", 0.25, 0, 0.8683], ["La", "4i", 0.4971, 0, 0.7072], ["As", "4i", 0.2187, 0, 0.3849], ["O", "4i", 0.3557, 0, 0.3829], ["O", "8j", 0.1197, 0.2548, 0.9166], ["O", "8j", 0.1435, 0.2313, 0.2471], ["Br", "2c", 0, 0, 0.5]], "relaxed_in": "r²SCAN", "starting_structure": "a guess, made by putting other elements into another crystal's structure, and relaxing or resizing it with learned potentials"}, "values": {"r²SCAN_gap_without_the_coupling_eV": 3.54, "r²SCAN_gap_with_the_coupling_eV": 3.54, "valence_top_at": "near k = (0.21, 0.42, 0.13)", "conduction_bottom_at": "Γ", "valence_spin_splitting_meV": 0, "valence_spin_splitting_coefficient_α_eV_Å": 0, "conduction_spin_splitting_meV": 0, "conduction_spin_splitting_coefficient_α_eV_Å": 0}, "ground_state": {"method": "r²SCAN", "program": "dft", "energy_above_hull_meV_per_atom": 0, "magnetic_order": "none"}, "notes_on_the_results": {"notes": ["Without the coupling, neither edge is a threefold level that lies clear of the other bands, so no split-off energy is given."]}, "run_times": {"this_property": ["r²SCAN+SOC single point with band energies (18 atoms, 30 k-points, with a search for the band edges over many further k-points): 37 s on 16 vCPUs (Intel Xeon)."]}}